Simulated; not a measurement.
{"formula": "La6Cu2C", "space_group": "P2_1/c", "property": "vacancy", "of": {"defect": "La vacancy", "site": ["La", "4e", 0.1177, 0.1987, 0.4417], "charge": 0}, "method": {"name": "r²SCAN supercell, relaxed in a fixed cell", "program": "dft", "known_error": "In 25 pure metals the vacancy's energy was 0.3 eV from the measured one on average and up to 1.1 eV off; no alloy or metallic compound was checked, and of magnetic compounds only two oxides, whose O vacancies were 0.3 and 0.9 eV too high."}, "notes": ["It is in a supercell of 54 atoms that repeats every 10.0 Å.", "In the compound the chemical potential of La is at most its element's, and wherever it is lower, the vacancy costs less by as much.", "An element's sites are numbered in the order in which the structure lists them."], "values": {"formation_energy_with_its_atom_put_in_its_element_eV": 1.89, "the_same_with_no_atom_moved_eV": 2.43, "element_as": "double hcp La (space group P6_3/mmc)", "change_of_net_moment_muB": null}, "structure": {"cell": {"a": 6.831, "b": 7.332, "c": 12.463, "beta": 123.82}, "sites": [["La", "4e", 0.1177, 0.1987, 0.4417], ["La", "4e", 0.2437, 0.6838, 0.4374], ["La", "4e", 0.3647, 0.03, 0.2388], ["Cu", "4e", 0.2022, 0.0903, 0.7512], ["C", "2a", 0, 0, 0]], "relaxed_in": "r²SCAN", "starting_structure": "a calculated one from the Alexandria database"}, "ground_state": {"method": "r²SCAN", "program": "dft", "energy_above_hull_meV_per_atom": 26, "magnetic_order": "none"}, "notes_on_the_results": {"notes": ["Of the sites that DFT relaxed, the cheapest is La1.", "Relaxing moves the nearest atoms: 1 C by 0.31 Å outwards; 1 Cu by 0.01 Å inwards.", "It has a moment of 0.24 μB. A state with spin is lowest for the perfect supercell too, so its moment is unsure.", "Its cell has spin, and the perfect supercell too gains 0.01 eV by a weak, widely spread spin density, so it is set against that state. That gain is on the relaxation's coarser k-points, and either cell may have a lower pattern of spins, so it is rough. It doesn't show that the real crystal is magnetic. A learned potential (PET-OMat) gave DFT its first guesses, and found no other low minimum by pushing the atoms around this vacancy. From the undistorted crystal, DFT reached the same energy. Also relaxed: La2, 0.03 eV higher (its largest move is Cu's 0.36 Å); La3, 0.19 eV higher (its largest move is La's 0.34 Å). Part of that comparison is only on the relaxation's coarser k-points."]}, "run_times": {"this_property": ["The learned potential PET-OMat, relaxations of a supercell with a vacancy (53 atoms, 3 defect positions): 50 s on 16 vCPUs (AMD EPYC).", "r²SCAN relaxation in a fixed cell, 13 runs (12 k-points): from 80 s (54 atoms, 6 steps) to 14 min (53 atoms, spin-polarised, 4 steps) on 16 vCPUs, summing to 82 min.", "r²SCAN single point, 17 runs: from 34 s (18 atoms, 36 k-points) to 35 min (53 atoms, 12 k-points, spin-polarised) on 16 vCPUs, summing to 3.5 h.", "r²SCAN single point, 2 runs (53 atoms, 100 k-points, spin-polarised): 37 to 40 min each on 32 vCPUs (Intel Xeon).", "r²SCAN single point (54 atoms, 12 k-points, spin-polarised): 44 min on 16 vCPUs (Intel Xeon).", "r²SCAN single point (54 atoms, 12 k-points): 2.2 min on 4 vCPUs (Intel Xeon).", "Together these used 131 vCPU-hours.", "Its runs, timed or not, include those on the perfect crystal, but not any shared ones behind its element's energy."]}}